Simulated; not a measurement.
{"material": "Mo(110) on ZnO(11−20) (wurtzite structure)", "family": "metal films on oxides and halides", "design": {"metal": "Mo(110)", "substrate": "ZnO(11-20)"}, "interface": "Mo(110) on ZnO(11−20) (wurtzite structure)", "metal_structure": "bcc", "model": "A clean film on a clean face, at 0 K. It is strained to a common cell with at least six of its atoms to a layer, and never to a smaller one or a multiple of that, even where the two lattices match, so it usually meets the face at many different sites. The work of adhesion is the work to part them, or twice the metal's surface energy if that is less. The contact angle follows from it by the Young–Dupré equation.", "method": "r²SCAN+rVV10 with PAW at 450 eV, in the DFT code. The learned potential PET-MAD searched for the face's reconstruction and the film's placing, and DFT relaxed the lowest that it found, with the ceramic's lower half held and the film's outer layers rigid. There is no dipole correction. Each material's crystal and surface energy, and an insulator's band edges, were calculated once beforehand, and aren't among this design's timed runs.", "check_against_measurements": {"summary": "The work of adhesion was compared with published wetting, mostly read at second hand (Harding 1970, Ogino 1973, Li 1992, Gladkikh 2015, and others). Nearly all is of liquid drops, whose works were divided by 0.78, the median ratio of the liquids' measured tensions to the calculated surface energies. On 46 pairs, changes were 0.73 J/m² off, against 0.84 for predicting none, but changes of substrate alone were no better than predicting none, and Fe, Co and Ni on silica came out about 1 J/m² too low. So the least change is supported only for a change of metal. A single contact angle, fitted to all pairs, does better, at 0.60. Pairs that reacted in the laboratory were left out, though some are allowed here, such as Ti on MgO. The angle was not scored, and the height and the barrier are unchecked. Three pairs that were found later, on Y₂O₃ and BaTiO₃, were missed by 0.4 to 0.6 J/m², and leave those figures nearly as they are. Only 16 of the listed crystals were compared, so the rest are unchecked, as are films of Sb, Bi and compounds.", "properties": {"work of adhesion": {"bar": "missed, with an error in a change of 0.73 J/m² where at most 0.45 was allowed, and 73% of signs right where 80% were needed", "least_change_taken_as_resolved": "0.8 J/m²"}}, "failed": {"a work of adhesion's change between two substrates": "an error in a change of 0.68 J/m², against a bar of 0.45 and 0.60 for predicting no change"}}, "warnings": ["A barrier below about 1 eV may be no barrier at all, since r²SCAN's Fermi level stops near its own conduction edge, which lies up to 0.8 eV below HSE06's."], "caution": "Some of these results are doubtful; see the notes after them.", "work_of_adhesion_J_per_m2": 2.41, "work_to_part_J_per_m2": 2.41, "work_to_part_before_sides_relax_J_per_m2": 5.05, "work_to_part_by_PET_MAD_J_per_m2": 1.84, "given_back_as_sides_relax_J_per_m2": {"film": 0.19, "ceramic": 2.45}, "contact_angle_degrees": 107, "metal_surface_energy_J_per_m2": 3.37, "ceramic_surface_energy_mean_of_both_faces_J_per_m2": 1.36, "first_layer_above_highest_ceramic_atom_angstrom": 1.33, "first_layer_to_nearest_ceramic_atom": {"Mo–Zn": {"least_angstrom": 2.57, "mean_angstrom": 2.63, "film_atoms": 12, "film_atoms_near_the_least": 12, "near_means_within_angstrom": 0.35}, "Mo–O": {"least_angstrom": 2.05, "mean_angstrom": 2.25, "film_atoms": 12, "film_atoms_near_the_least": 11, "near_means_within_angstrom": 0.35}}, "in_the_top_angstrom_of_a_cell_of_the_bare_face": "2 O and 2 Zn", "area_angstrom2": 87.1, "film_principal_strains": [0.026, 0.0121], "angle_as_laid_between_film_shortest_in_plane_bond_and_face_shortest_repeat_degrees": 19.7, "k_mesh": [5, 2, 1], "electron_barrier_with_HSE06_edges_eV": -0.45, "ceramic_HSE06_gap_on_its_mesh_eV": 2.56, "barrier_range_over_the_middle_atoms_eV": 1.37, "barrier_definition": "The bulk's HSE06 conduction edge, lined up on the electrostatic potential at the slab's middle atoms, less the slab's r²SCAN+rVV10 Fermi level. The range is the span of those atoms' line-ups. That span is between single sites of a thin, relaxed slab, and isn't the mean's error. In 173 test designs the innermost atoms alone moved the mean by at most about 0.25 eV.", "bulk_HSE06_and_r2SCAN_edges_seconds_on_16_CPUs": 14, "structure_relaxed_by_PET_MAD": {"cell_angstrom": [[-5.586, 0.0, 0.0], [0.0, -15.586, 0.0], [0.0, 0.0, 27.743]], "elements": ["Zn", "Zn", "Zn", "Zn", "Zn", "Zn", "O", "O", "O", "O", "O", "O", "Zn", "Zn", "Zn", "Zn", "Zn", "Zn", "O", "O", "O", "O", "O", "O", "Zn", "Zn", "Zn", "Zn", "Zn", "Zn", "O", "O", "O", "O", "O", "O", "Zn", "Zn", "Zn", "O", "O", "O", "Zn", "Zn", "Zn", "O", "O", "O", "Zn", "Zn", "Zn", "O", "O", "O", "Zn", "Zn", "Zn", "O", "O", "O", "Zn", "Zn", "Zn", "Zn", "Zn", "Zn", "O", "O", "O", "O", "O", "O", "Mo", "Mo", "Mo", "Mo", "Mo", "Mo", "Mo", "Mo", "Mo", "Mo", "Mo", "Mo", "Mo", "Mo", "Mo", "Mo", "Mo", "Mo", "Mo", "Mo", "Mo", "Mo", "Mo", "Mo", "Mo", "Mo", "Mo", "Mo", "Mo", "Mo", "Mo", "Mo", "Mo", "Mo", "Mo", "Mo", "Mo", "Mo", "Mo", "Mo", "Mo", "Mo", "Mo", "Mo", "Mo", "Mo", "Mo", "Mo"], "positions_angstrom": [[-3.511, -5.309, 5.737], [-3.511, -0.114, 5.737], [-3.511, -10.504, 5.737], [-2.074, -7.906, 5.732], [-2.074, -2.711, 5.732], [-2.074, -13.102, 5.732], [-3.763, -7.137, 5.5], [-3.763, -1.941, 5.5], [-3.763, -12.332, 5.5], [-1.825, -9.733, 5.5], [-1.825, -4.538, 5.5], [-1.825, -14.929, 5.5], [-0.907, -5.173, 7.08], [-0.907, -15.564, 7.08], [-0.907, -10.369, 7.08], [-4.68, -7.77, 7.082], [-4.68, -2.575, 7.082], [-4.68, -12.966, 7.082], [-0.948, -7.146, 7.118], [-0.948, -1.95, 7.118], [-0.948, -12.341, 7.118], [-4.639, -9.743, 7.119], [-4.639, -4.547, 7.119], [-4.639, -14.938, 7.119], [-3.724, -5.197, 8.748], [-3.724, -0.002, 8.748], [-3.724, -10.393, 8.748], [-1.862, -7.795, 8.748], [-1.862, -2.6, 8.748], [-1.862, -12.991, 8.748], [-3.724, -7.169, 8.748], [-3.724, -1.973, 8.748], [-3.724, -12.364, 8.748], [-1.862, -9.767, 8.748], [-1.862, -4.571, 8.748], [-1.862, -14.962, 8.748], [-0.97, -5.241, 10.327], [-0.972, 0.001, 10.349], [-0.865, -10.429, 10.301], [-0.91, -7.205, 10.448], [-1.014, -1.979, 10.434], [-0.898, -12.393, 10.386], [-4.66, -7.886, 10.291], [-4.736, -2.549, 10.288], [-4.619, -13.023, 10.341], [-4.563, -9.829, 10.473], [-4.739, -4.539, 10.328], [-4.686, -15.001, 10.413], [-3.759, -5.272, 11.74], [-3.882, -15.578, 12.102], [-3.527, -10.437, 12.039], [-3.624, -7.2, 11.846], [-3.857, -1.989, 11.949], [-3.601, -12.409, 11.92], [-1.721, -7.79, 12.134], [-1.965, -2.526, 12.049], [-1.718, -12.978, 12.076], [-1.665, -9.753, 11.992], [-1.965, -4.535, 11.867], [-1.988, -14.972, 11.928], [-2.061, -4.951, 13.71], [-1.39, 0.128, 13.657], [-0.627, -10.254, 13.546], [-4.264, -7.545, 13.577], [-4.724, -2.552, 13.555], [-4.295, -13.002, 13.608], [-1.63, -7.213, 14.16], [-1.18, -2.178, 13.864], [-0.631, -12.333, 13.613], [-4.074, -10.241, 13.962], [-5.424, -4.678, 14.29], [-4.939, -15.372, 13.837], [-2.836, -14.147, 15.751], [-3.603, -11.505, 15.65], [-0.075, -14.181, 15.587], [-1.113, -11.669, 15.677], [-1.746, -8.879, 15.619], [-2.885, -6.424, 15.706], [-3.844, -3.938, 15.638], [-4.743, -9.064, 15.616], [0.033, -6.422, 15.538], [-1.02, -3.674, 15.685], [-2.064, -16.866, 15.701], [-4.57, -16.641, 15.664], [-3.807, -15.447, 17.809], [-4.745, -12.853, 17.783], [-0.995, -15.495, 17.779], [-1.939, -12.897, 17.817], [-2.849, -10.265, 17.804], [-3.816, -7.689, 17.79], [-4.765, -5.085, 17.809], [-0.073, -10.3, 17.784], [-0.997, -7.692, 17.789], [-1.941, -5.08, 17.779], [-2.912, -2.496, 17.835], [-0.083, -2.471, 17.787], [-2.879, -14.175, 20.02], [-3.81, -11.577, 20.02], [-0.086, -14.175, 20.02], [-1.016, -11.577, 20.02], [-1.948, -8.98, 20.02], [-2.879, -6.382, 20.02], [-3.81, -3.784, 20.02], [-4.741, -8.98, 20.02], [-0.086, -6.382, 20.02], [-1.016, -3.784, 20.02], [-1.948, -16.773, 20.02], [-4.741, -16.773, 20.02], [-3.81, -15.474, 22.243], [-4.741, -12.876, 22.243], [-1.017, -15.474, 22.243], [-1.948, -12.876, 22.243], [-2.879, -10.278, 22.243], [-3.81, -7.681, 22.243], [-4.741, -5.083, 22.243], [-0.086, -10.278, 22.243], [-1.017, -7.681, 22.243], [-1.948, -5.083, 22.243], [-2.879, -2.485, 22.243], [-0.086, -2.485, 22.243]]}, "structure_relaxed_by_DFT": {"cell_angstrom": [[-5.586, 0.0, 0.0], [0.0, -15.586, 0.0], [0.0, 0.0, 27.743]], "elements": ["Zn", "Zn", "Zn", "Zn", "Zn", "Zn", "O", "O", "O", "O", "O", "O", "Zn", "Zn", "Zn", "Zn", "Zn", "Zn", "O", "O", "O", "O", "O", "O", "Zn", "Zn", "Zn", "Zn", "Zn", "Zn", "O", "O", "O", "O", "O", "O", "Zn", "Zn", "Zn", "O", "O", "O", "Zn", "Zn", "Zn", "O", "O", "O", "Zn", "Zn", "Zn", "O", "O", "O", "Zn", "Zn", "Zn", "O", "O", "O", "Zn", "Zn", "Zn", "Zn", "Zn", "Zn", "O", "O", "O", "O", "O", "O", "Mo", "Mo", "Mo", "Mo", "Mo", "Mo", "Mo", "Mo", "Mo", "Mo", "Mo", "Mo", "Mo", "Mo", "Mo", "Mo", "Mo", "Mo", "Mo", "Mo", "Mo", "Mo", "Mo", "Mo", "Mo", "Mo", "Mo", "Mo", "Mo", "Mo", "Mo", "Mo", "Mo", "Mo", "Mo", "Mo", "Mo", "Mo", "Mo", "Mo", "Mo", "Mo", "Mo", "Mo", "Mo", "Mo", "Mo", "Mo"], "positions_angstrom": [[-3.511, -5.309, 5.737], [-3.511, -0.114, 5.737], [-3.511, -10.504, 5.737], [-2.074, -7.906, 5.732], [-2.074, -2.711, 5.732], [-2.074, -13.102, 5.732], [-3.763, -7.137, 5.5], [-3.763, -1.941, 5.5], [-3.763, -12.332, 5.5], [-1.825, -9.733, 5.5], [-1.825, -4.538, 5.5], [-1.825, -14.929, 5.5], [-0.907, -5.173, 7.08], [-0.907, -15.564, 7.08], [-0.907, -10.369, 7.08], [-4.68, -7.77, 7.082], [-4.68, -2.575, 7.082], [-4.68, -12.966, 7.082], [-0.948, -7.146, 7.118], [-0.948, -1.95, 7.118], [-0.948, -12.341, 7.118], [-4.639, -9.743, 7.119], [-4.639, -4.547, 7.119], [-4.639, -14.938, 7.119], [-3.724, -5.197, 8.748], [-3.724, -0.002, 8.748], [-3.724, -10.393, 8.748], [-1.862, -7.795, 8.748], [-1.862, -2.6, 8.748], [-1.862, -12.991, 8.748], [-3.724, -7.169, 8.748], [-3.724, -1.973, 8.748], [-3.724, -12.364, 8.748], [-1.862, -9.767, 8.748], [-1.862, -4.571, 8.748], [-1.862, -14.962, 8.748], [-0.962, -5.242, 10.33], [-0.972, 0.0, 10.351], [-0.861, -10.413, 10.308], [-0.906, -7.202, 10.429], [-1.001, -1.969, 10.42], [-0.899, -12.374, 10.362], [-4.648, -7.871, 10.313], [-4.728, -2.554, 10.291], [-4.631, -13.022, 10.336], [-4.561, -9.818, 10.458], [-4.73, -4.535, 10.311], [-4.694, -14.991, 10.39], [-3.794, -5.199, 11.801], [-3.894, -15.562, 12.096], [-3.522, -10.448, 12.022], [-3.619, -7.15, 11.837], [-3.807, -1.949, 11.899], [-3.608, -12.409, 11.886], [-1.736, -7.765, 12.123], [-1.925, -2.528, 12.055], [-1.724, -12.956, 12.06], [-1.69, -9.723, 11.96], [-1.944, -4.511, 11.84], [-2.01, -14.932, 11.874], [-2.164, -4.94, 13.676], [-1.44, 0.188, 13.616], [-0.612, -10.181, 13.51], [-4.332, -7.517, 13.536], [-4.645, -2.595, 13.489], [-4.319, -13.01, 13.566], [-1.65, -7.221, 14.162], [-1.152, -2.2, 13.9], [-0.64, -12.284, 13.581], [-4.111, -10.326, 13.921], [-5.526, -4.778, 14.277], [-5.009, -15.386, 13.788], [-2.827, -14.179, 15.666], [-3.61, -11.545, 15.604], [-0.081, -14.223, 15.587], [-1.165, -11.672, 15.59], [-1.781, -8.938, 15.609], [-2.889, -6.464, 15.684], [-3.866, -3.969, 15.562], [-4.704, -9.074, 15.573], [-0.0, -6.434, 15.538], [-1.046, -3.715, 15.64], [-2.109, -16.871, 15.627], [-4.598, -16.695, 15.61], [-3.824, -15.482, 17.773], [-4.758, -12.884, 17.744], [-1.012, -15.515, 17.743], [-1.946, -12.924, 17.778], [-2.875, -10.293, 17.778], [-3.82, -7.715, 17.761], [-4.776, -5.1, 17.786], [-0.073, -10.328, 17.742], [-1.01, -7.717, 17.755], [-1.946, -5.126, 17.747], [-2.904, -2.519, 17.784], [-0.093, -2.506, 17.738], [-2.889, -14.198, 19.957], [-3.82, -11.6, 19.957], [-0.096, -14.198, 19.957], [-1.027, -11.6, 19.957], [-1.958, -9.002, 19.957], [-2.889, -6.404, 19.957], [-3.82, -3.807, 19.957], [-4.751, -9.002, 19.957], [-0.096, -6.404, 19.957], [-1.027, -3.807, 19.957], [-1.958, -16.796, 19.957], [-4.751, -16.796, 19.957], [-3.82, -15.497, 22.18], [-4.751, -12.899, 22.18], [-1.027, -15.497, 22.18], [-1.958, -12.899, 22.18], [-2.889, -10.301, 22.18], [-3.82, -7.703, 22.18], [-4.751, -5.106, 22.18], [-0.096, -10.301, 22.18], [-1.027, -7.703, 22.18], [-1.958, -5.106, 22.18], [-2.889, -2.508, 22.18], [-0.096, -2.508, 22.18]]}, "notes_on_the_results": {"known_limit": "The size of a negative barrier is unsure. Such a value says only that this method finds no barrier, with r²SCAN+rVV10's Fermi level above even HSE06's bulk conduction edge. Electrons can then enter the ceramic and bend its bands over 1 to 3 nm, so the value depends on the depth at which it's read, which here is the middle of a thin slab. On TiO₂ and titanates, and less so on NaTaO₃ and WO₃, a negative value may come more from the line-up than from bending, as it depends on which atoms place the edge. Which atoms place the edge correctly wasn't established.", "warnings": ["The ceramic's top, from which the height is taken, is at its highest O, and 0.68 Å above the bare face's. Of the atoms in its outer 1 Å, 5 of 6 O have risen by 0.19 to 0.68 Å and 6 of 6 Zn have risen by 0.13 to 0.32 Å. The rest have kept their heights within 0.1 Å."]}, "run_times": ["search of a film's placings with PET-MAD (120 atoms): 116 s on 16 vCPUs (AMD EPYC).", "r²SCAN+rVV10 relaxation of a slab, 5 runs (48 to 120 atoms): 36 to 739 s each on 16 vCPUs (AMD EPYC, Intel Xeon).", "r²SCAN+rVV10 levels of a slab (120 atoms): 75 s on 16 vCPUs (AMD EPYC)."]}